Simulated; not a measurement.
{"formula": "InPaI6", "space_group": "C2/m", "property": "spin–orbit splittings at the band edges", "method": {"name": "r²SCAN with spin–orbit coupling", "program": "dft", "known_error": "In our tests on 11 semiconductors with no atom heavier than tellurium, r²SCAN's split-off energies were typically 5% under the measured ones (in Carrier and Wei, arXiv:cond-mat/0403409), while its gaps are usually too narrow, and its spin splittings have had only one test against measurement (Sakano et al., arXiv:1205.3005)."}, "notes": ["The bands, and so the gap, were made self-consistent with spin–orbit coupling, with no atom moved.", "The crystal has an inversion, which with time reversal keeps every level twofold, so no band's spins are split.", "Coordinates of k are in the reciprocal axes of the conventional cell.", "The remaining notes are on the crystal's structure and ground state.", "Few compounds of Pa have been made, so a missing competing phase is likelier than usual.", "Where empty 5f levels set the gap, that in r²SCAN+rVV10 can be far narrower than a hybrid functional's, and we haven't tested it against measurement.", "With spin–orbit coupling a gap in r²SCAN+rVV10 is usually too narrow, so it needn't be nearer the real one than the gap without."], "structure": {"cell": {"a": 7.939, "b": 12.377, "c": 7.67, "beta": 106.4}, "sites": [["In", "2a", 0, 0, 0], ["Pa", "2d", 0, 0.5, 0.5], ["I", "4i", 0.2432, 0, 0.7099], ["I", "8j", 0.2063, 0.3325, 0.7418]], "relaxed_in": "r²SCAN+rVV10", "starting_structure": "a calculated one from the Alexandria database"}, "values": {"r²SCAN_gap_without_the_coupling_eV": 0.93, "r²SCAN_gap_with_the_coupling_eV": 0.79, "valence_top_at": "near k = (0, 0.25, 0.5)", "conduction_bottom_at": "Γ", "valence_spin_splitting_meV": 0, "valence_spin_splitting_coefficient_α_eV_Å": 0, "conduction_spin_splitting_meV": 0, "conduction_spin_splitting_coefficient_α_eV_Å": 0}, "ground_state": {"method": "r²SCAN+rVV10", "program": "dft", "energy_above_hull_meV_per_atom": 22, "magnetic_order": "none"}, "notes_on_the_results": {"notes": ["Without the coupling, the conduction edge at the zone-boundary point k = (0.5, 0.5, −0.5) has three levels within 206 meV. With it, the second pair of levels there lies 198 meV higher than the first, and the third 293 meV higher. The closest fit to one threefold level has a split-off energy of 167 meV. That doesn't count as a value, since they may be unrelated f levels of Pa.", "Without the coupling, the valence edge isn't a threefold level that lies clear of the other bands, so it gets no split-off energy."]}, "run_times": {"this_property": ["r²SCAN single point, 2 runs (8 atoms): 14 s (3×3×3 k-mesh) and 33 s (5×5×5 k-mesh) on 4 vCPUs (Intel Xeon).", "r²SCAN single point with band energies, 2 runs (8 atoms, 64 k-points): 7 s (bands at 67 k-points) and 9 s (bands at 116 k-points) on 16 vCPUs (AMD EPYC).", "r²SCAN+SOC single point with band energies (8 atoms, 45 k-points, with a search for the band edges over many further k-points): 42 s on 16 vCPUs (Intel Xeon).", "Together these used 19 vCPU-minutes."]}}